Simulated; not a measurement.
{"formula": "ZnGa2S4", "space_group": "I-4", "property": "a U for most anions' p and metals' d shells, and the gap", "method": {"name": "ACBN0, starting from the crystal as relaxed in r²SCAN", "program": "Octopus 16.4; Quantum ESPRESSO 7.5", "run_in": "PBEsol+U by ACBN0", "as_run": ["Octopus calculated a U, less its J, for each shell below, from its own orbitals and occupations by ACBN0, self-consistently in PBEsol, without spin or spin–orbit coupling and with no atom moved."], "by_quantity": ["band gap: PBEsol with ACBN0's U's"], "in_general": "ACBN0 gives most anions' p shells and most metals' filled or filling d shells a U, from their Hartree–Fock energy, self-consistently in PBEsol without spin–orbit coupling. Its orbitals aren't orthogonalised, which can change gaps by 1 eV. A magnet starts from its ground state's order, and its orbitals' states aren't searched. On 67 crystals, four magnetic, our tests missed measured gaps by 0.5 eV on average, and by up to 2.4. Octopus calculates the U's and the bands, and Quantum ESPRESSO checks the gap with the same U's. Our own scripts read the gaps from them."}, "notes": ["Octopus calculated a U, less its J, for each shell below, from its own orbitals and occupations by ACBN0, self-consistently in PBEsol, without spin or spin–orbit coupling and with no atom moved.", "The band edges were sought on the k-mesh, and at the ground state's own edges and nearest valleys."], "structure": {"cell": {"a": 5.311, "c": 10.399}, "sites": [["Zn", "2a", 0, 0, 0], ["Ga", "2b", 0, 0, 0.5], ["Ga", "2c", 0, 0.5, 0.25], ["S", "8g", 0.241, 0.2503, 0.6301]], "relaxed_in": "r²SCAN", "starting_structure": "a calculated one from the Materials Project"}, "values": {"band_gap_by_ACBN0_in_eV": 3.4, "mean_U_of_the_most_electronegative_anion's_p_shell_by_ACBN0_in_eV": 4.7}, "notes_on_the_results": {"notes": ["Hubbard U: Ga1 3d 19.86, Ga2 3d 19.86, Zn 3d 9.55 and S 3p 4.66 eV. No other shell gets one. A state counts towards a U by its share on that shell, so the U is smaller, often by half, where the shell's band mixes with another.", "Band gap: those U's give 3.40 eV (Quantum ESPRESSO, which checks it, gives 3.44 eV). It is direct. In plain PBEsol, on the same structure, the gap is 2.29 eV."]}, "run_times": {"this_calculation": ["Octopus, PBEsol ACBN0 self-consistent DFT+U ground state with a second run without U (7 atoms, 4×4×4 k-mesh, 38×32×38 real-space grid): 10 min on 16 vCPUs (AMD EPYC)."]}}